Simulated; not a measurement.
{"formula": "RaAsF", "space_group": "Cmcm", "property": "relaxed structure and formation energy", "method": {"name": "r²SCAN+rVV10", "program": "dft", "known_error": "On compounds with a large volume per atom in our tests, it missed measured formation enthalpies by 0.06 eV per atom and volumes by 1.7% on average."}, "notes": ["A learned potential took the relaxation's first steps, and DFT finished it. No distortion of lower symmetry was looked for, except any that an order of spins or orbitals brings, so the crystal may be unstable against one.", "The values with spin–orbit coupling rest on a further run, with no atom moved. All the others leave it out.", "The hull is built from a list of measured and predicted phases of these elements, in the same method. Most of those were relaxed by a learned potential and then loosely by DFT, which in a few left the potential's cell as it was.", "The states at the Fermi level are averaged over about 0.1 eV.", "The formation energy is relative to bcc Ra, grey As and F₂ molecules.", "Our list of phases has no other structure of this formula, so none was compared.", "Nearly all the compounds of Ra from which the hull is built are copies of like elements' compounds, so a missing competing phase is likelier than usual.", "Radium has no stable isotope, so this crystal is radioactive."], "values": {"formation_energy_eV_per_atom": -2.527, "energy_above_hull_meV_per_atom": 0, "cohesive_energy_eV_per_atom": 4.4, "band_gap_eV": 0.0, "states_at_fermi_level_per_eV_per_atom": 0.18, "unenhanced_sommerfeld_coefficient_mJ_per_K2_per_mol_of_atoms": 0.43, "density_g_per_cm3": 7.01, "volume_Å3_per_atom": 25.26, "magnetic_order": "none", "formation_energy_with_spin_orbit_eV_per_atom": -2.528, "band_gap_with_spin_orbit_eV": 0.0, "states_at_fermi_level_with_spin_orbit_per_eV_per_atom": 0.17, "dimensions_of_bonding": 3, "is_polar": false, "nearest_neighbours_Å": {"As–As": 2.52, "Ra–F": 2.71}, "neighbours": {"Ra": "4 F (2 at 2.71 and 2 at 2.73 Å) and 6 As (4 at 3.55 and 2 at 3.71 Å)", "As": "2 As at 2.52 Å (118° apart) and 6 Ra (4 at 3.55 and 2 at 3.71 Å)", "F": "4 Ra (2 at 2.71 and 2 at 2.73 Å)"}, "lowest_mixture_of_other_formulas": [{"formula": "RaAs2", "space_group": "Pc", "share_of_atoms": 0.5, "formation_energy_eV_per_atom": -0.91, "structure_is_by_analogy": true}, {"formula": "RaF2", "space_group": "Fm-3m", "share_of_atoms": 0.5, "formation_energy_eV_per_atom": -4.109}], "energy_above_that_mixture_meV_per_atom": -17}, "structure": {"cell": {"a": 4.662, "b": 15.078, "c": 4.313}, "sites": [["Ra", "4c", 0, 0.1483, 0.25], ["As", "4c", 0, 0.4569, 0.25], ["F", "4c", 0, 0.7428, 0.25]], "relaxed_in": "r²SCAN+rVV10", "before_relaxation": {"source": "a guess, made by putting other elements into another crystal's structure, with its cell estimated from like compounds, by learned potentials and a fit to DFT's volumes", "space_group": "Cmcm", "cell": {"a": 4.734, "b": 15.024, "c": 4.428}, "sites": [["Ra", "4c", 0, 0.1435, 0.25], ["As", "4c", 0, 0.4569, 0.25], ["F", "4c", 0, 0.7466, 0.25]]}}, "notes_on_the_results": {"notes": ["Through its 6 As and 4 F, Ra shares faces with 6 Ra, edges with 8 Ra, and corners with 4 Ra.", "The relaxed crystal is itself among the listed phases, one built by analogy with a form of BaAsF.", "No moments survive from a start with parallel spins.", "Its electrons could fill whole bands, but these overlap the next by at least 0.73 eV."]}, "run_times": {"relaxation_and_ground_state": ["The learned potential PET-MAD, first guess at the structure, which DFT may not use (6 atoms): 11 s on 4 vCPUs (AMD EPYC).", "r²SCAN+rVV10 single point, 4 runs (6 atoms): from 26 s (224 k-points, light settings) to 45 s (224 k-points, spin-polarised, light settings) on 4 vCPUs (Intel Xeon), summing to 2.4 min.", "r²SCAN+rVV10 relaxation, 2 runs (6 atoms): 47 s (240 k-points, 9 steps) and 69 s (576 k-points, 7 steps) on 16 vCPUs.", "r²SCAN+rVV10 single point with band energies (6 atoms, 280 k-points, bands at 262 k-points): 10 s on 16 vCPUs (AMD EPYC).", "r²SCAN+rVV10 single point with density of states (6 atoms, 189 k-points, 1,512-point k-mesh for the density of states): 32 s on 16 vCPUs (Intel Xeon).", "r²SCAN+rVV10+SOC single point with density of states (6 atoms, 189 k-points, 1,512-point k-mesh for the density of states): 60 s on 16 vCPUs (AMD EPYC).", "Together these used 69 vCPU-minutes."]}}